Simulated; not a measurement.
{"formula": "CaZn2As2", "space_group": "P-3m1", "property": "point defect", "of": {"defect": "As vacancy"}, "method": {"name": "DD-RSH-CAM supercell at one k-point, with the atoms held where r²SCAN left them after a search in PBEsol, and corrected for its size", "program": "VASP 6.6.1, with our DFT code for the band gap and the permittivities, and pydefect 0.10.1 for the correction", "known_error": "Seven anion vacancies' levels were 0.2 eV from measured ones on average."}, "notes": ["Charges from +3 to −1 were calculated, in a supercell of 50 atoms whose images lie 10.0 Å apart. There, at one mean-value k-point, away from Γ, VASP relaxed 14 defect structures with PBEsol, and then, with r²SCAN, the best at each charge that the defect held. A relaxation stops, often at its first step in the second functional, once it is predicted to gain under 4 meV more in the first or 8 meV in the second, and that gain is counted. One that runs out of steps may have up to 50 meV left. The size correction (after Kumagai and Oba) uses a static permittivity of 18 to 21 by axis."], "caution": "Some of these results are doubtful; see the notes after them.", "structure": {"cell": {"a": 4.146, "c": 6.99}, "sites": [["Ca", "1a", 0, 0, 0], ["Zn", "2d", "1/3", "2/3", 0.3691], ["As", "2d", "1/3", "2/3", 0.7404]], "relaxed_in": "r²SCAN", "starting_structure": "a measured one from the Crystallography Open Database"}, "values": {"host_band_gap_eV": 1.36, "stable_charges": null, "transition_levels": [{"charges": "+1/0", "above_valence_band_eV": null, "below_conduction_band_eV": null}, {"charges": "0/-1", "above_valence_band_eV": null, "below_conduction_band_eV": null}]}, "ground_state": {"method": "r²SCAN", "program": "our DFT code", "energy_above_hull_meV_per_atom": 0, "magnetic_order": "none"}, "notes_on_the_results": {"notes": ["VASP then ran DD-RSH-CAM on three of the defect's structures and on the perfect cell, with the atoms held. Those are the states that were stable in r²SCAN or might become so, and the hybrid hasn't tested any other charge. The valence-band top is the perfect cell's highest level, moved by r²SCAN's step from its k-point to the true top, and the gap of 1.4 eV is DD-RSH-CAM's by our DFT code. DD-RSH-CAM's share of exact exchange falls from 100% at short range to 9% at long range, which is the inverse of the crystal's electronic permittivity, and is half way between at 0.4 Å.", "The study in r²SCAN has these doubts. A separate search, for the crystal's doping limits, found this defect lower, with a formation energy at the valence-band top of 3.76 eV at a charge of −2 and 4.95 eV at −3. So which charges are stable isn't settled, nor is any level or energy that this undercuts. With the Fermi level at the conduction-band bottom, Zn on As's site and a distant vacancy of Zn together cost 1.5 eV less, so there this vacancy may turn into such a pair. The hybrid ran only on its structures, so a level beside a charge of +1, 0, −1, −2 and −3 isn't settled here either.", "As the Fermi level rises through the gap, the defect's charge seems to go from +1 to 0, then −1. (+1/0) isn't settled, and came out 0.99 eV above the valence-band top and 0.37 eV below the conduction-band bottom. (0/−1) isn't settled, and came out 1.11 eV above the valence-band top and 0.25 eV below the conduction-band bottom.", "Counting from the valence-band top, the study from r²SCAN's energies, in HSE06's gap of 1.3 eV, has (+1/0) at 0.78 eV; (0/−1) at 0.95 eV. That puts (+1/0) 0.50 eV and (0/−1) 0.33 eV below HSE06's conduction-band bottom. Not all of that study's levels are settled.", "At a charge of +1, its 4 nearest Zn (at first 2.51 to 2.60 Å away) move by up to 0.5 Å inwards, and its 3 nearest Ca (at first 3.00 Å away) move about 0.1 Å outwards. At a charge of 0, with one unpaired electron and 39% of the atoms' spin on two Zn, its 4 nearest Zn (at first 2.51 to 2.60 Å away) move by up to 0.6 Å inwards, and its 3 nearest Ca (at first 3.00 Å away) move about 0.05 Å outwards. At a charge of −1, its 4 nearest Zn (at first 2.51 to 2.60 Å away) move by 0.2 to 0.5 Å inwards, and its 3 nearest Ca (at first 3.00 Å away) move by up to 0.2 Å outwards and 0.1 Å inwards.", "The remaining notes are on the crystal's structure and ground state.", "At its size, the gap in r²SCAN is typically 20 to 40% too narrow, by our tests, and can be under half the real one."]}, "run_times": {"this_property": ["Our DFT code, r²SCAN DFPT permittivity and Born charges with their ground state (5 atoms, 243 k-points, 1,125-point k-mesh for the density and further k-points of its own for the field's response): 92 s on 4 vCPUs (AMD EPYC).", "Our DFT code, RPA@r²SCAN dielectric matrix at one q-point with its ground state (5 atoms, 9 k-points, 934 empty bands, 150 eV screening cutoff): 7 s on 16 vCPUs (AMD EPYC).", "Our DFT code, DD-RSH-CAM single point (5 atoms, 196 k-points): 24 s on 16 vCPUs (AMD EPYC).", "Our DFT code, DD-RSH-CAM's screened stand-in single point with band energies (5 atoms, 196 k-points, bands at 1 k-point): 35 s on 16 vCPUs (AMD EPYC).", "Our DFT code, r²SCAN single point (5 atoms, 144 k-points): 6 s on 4 vCPUs (AMD EPYC).", "Our DFT code, HSE06 single point with band energies (5 atoms, 196 k-points, bands at 1 k-point): 22 s on 16 vCPUs (AMD EPYC).", "Our DFT code, r²SCAN single point with band energies (5 atoms, 240 k-points, bands at 4 k-points): 5 s on 4 vCPUs (AMD EPYC).", "Our DFT code, r²SCAN DFPT Γ-point phonons, permittivity and Born charges with their ground state (5 atoms, 243 k-points, 1,125-point k-mesh for the density and further k-points of its own for the field's response): 39 s on 16 vCPUs (AMD EPYC).", "pydefect, finite-size charge corrections, 17 runs: 2 to 3 s each on 4 vCPUs (AMD EPYC), summing to 38 s.", "Its runs, timed or not, include those on the perfect crystal, and the semilocal search for the defect's structures."]}}